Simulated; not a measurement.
{"formula": "C2H6BiN9OS", "space_group": "P-1", "property": "spin–orbit splittings at the band edges", "method": {"name": "r²SCAN with spin–orbit coupling", "program": "dft", "known_error": "In our tests on 11 semiconductors with no atom heavier than tellurium, r²SCAN's split-off energies were typically 5% under the measured ones (in Carrier and Wei, arXiv:cond-mat/0403409), while its gaps are usually too narrow, and its spin splittings have had only one test against measurement (Sakano et al., arXiv:1205.3005)."}, "notes": ["The bands, and so the gap, were made self-consistent with spin–orbit coupling, with no atom moved.", "The crystal has an inversion, which with time reversal keeps every level twofold, so no band's spins are split.", "Coordinates of k are in the reciprocal axes of the conventional cell.", "The remaining notes are on the crystal's structure and ground state.", "r²SCAN makes azides too stable beside N₂. So an azide can seem stable though the real one would release energy by giving off N₂.", "Without spin–orbit coupling, the gap in r²SCAN+rVV10 of a compound of Pb, Bi or Po can be far wider than the real one, as it is in PbTe and Bi₂Te₃.", "With spin–orbit coupling a gap in r²SCAN+rVV10 is usually too narrow, so it needn't be nearer the real one than the gap without."], "structure": {"cell": {"a": 6.309, "b": 6.876, "c": 11.391, "alpha": 98.26, "beta": 103.97, "gamma": 104.64}, "sites": [["Bi", "2i", 0.2221, 0.3259, 0.0457], ["C", "2i", 0.121, 0.1533, 0.4055], ["C", "2i", 0.4193, 0.7381, 0.5595], ["O", "2i", 0.3105, 0.3697, 0.2657], ["N", "2i", -0.0083, 0.6207, 0.3226], ["N", "2i", 0.0064, 0.5943, 0.2239], ["N", "2i", 0.0224, 0.5657, 0.1195], ["N", "2i", 0.1272, 0.9336, 0.9242], ["N", "2i", 0.2715, 0.8722, 0.8948], ["N", "2i", 0.4087, 0.812, 0.8633], ["N", "2i", 0.411, 0.1652, 0.6944], ["N", "2i", 0.4394, 0.2595, 0.7911], ["N", "2i", 0.4705, 0.3597, 0.8932], ["H", "2i", 0.0489, 0.8851, 0.6596], ["H", "2i", 0.1323, 0.0258, 0.451], ["H", "2i", 0.1601, 0.2954, 0.4737], ["H", "2i", 0.2857, 0.6721, 0.6002], ["H", "2i", 0.3889, 0.8715, 0.5258], ["H", "2i", 0.4295, 0.6266, 0.4846], ["S", "2i", 0.3197, 0.176, 0.3169]], "relaxed_in": "r²SCAN+rVV10", "starting_structure": "a measured one from the Crystallography Open Database"}, "values": {"r²SCAN_gap_without_the_coupling_eV": 3.1, "r²SCAN_gap_with_the_coupling_eV": 2.54, "valence_top_at": "near k = (0.08, 0.08, 0)", "conduction_bottom_at": "near k = (−0.42, 0.15, 0.63)", "valence_spin_splitting_meV": 0, "valence_spin_splitting_coefficient_α_eV_Å": 0, "conduction_spin_splitting_meV": 0, "conduction_spin_splitting_coefficient_α_eV_Å": 0}, "ground_state": {"method": "r²SCAN+rVV10", "program": "dft", "energy_above_hull_meV_per_atom": 437, "magnetic_order": "none"}, "notes_on_the_results": {"notes": ["Without the coupling, neither edge is a threefold level that lies clear of the other bands, so no split-off energy is given."]}, "run_times": {"this_property": ["r²SCAN single point, 2 runs (40 atoms): 10 s (24 k-points) and 16 s (90 k-points) on 16 vCPUs (AMD EPYC).", "r²SCAN single point with band energies, 3 runs (40 atoms, 24 k-points): from 10 s (bands at 15 k-points) to 31 s (bands at 113 k-points) on 16 vCPUs (AMD EPYC), summing to 55 s.", "r²SCAN+SOC single point with band energies (40 atoms, 24 k-points, with a search for the band edges over many further k-points): 48 s on 16 vCPUs (AMD EPYC).", "Together these used 34 vCPU-minutes."]}}